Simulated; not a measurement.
{"material": "amorphous SiO₂/largely crystalline HfO₂ with an oxide layer of 75% Tc and 25% Nb", "family": "dipole layers between amorphous silica and largely crystalline hafnia", "design": {"dopant": "Nb", "codopant": "Tc", "share": 75}, "added_cations_1e14_per_cm2": {"Nb": 1.81, "Tc": 5.44}, "method": "Learned potentials made this structure. NEP89 quenched the two films, and PET-MAD relaxed them, and then, with every mass set to 25 u, melted the middle of the stack at 5000 K, held it at 3200 K for 4.5 ps, cooled it to 1400 K in 9 ps and then to 100 K, and relaxed it. r²SCAN at 500 eV (PAW, Γ point, dipole correction) then relaxed it for up to 12 steps, towards 0.12 eV/Å. Atoms tagged 0 stayed where the potentials put them, and those tagged 2 moved as one body. The undoped stacks' and crystalline oxides' values were calculated beforehand in the DFT code, with the same PAW files. A threshold shift is the vacuum step of a blank, which is the same stack with a layer of HfO₂, less this stack's. In trials with Tc alone, no chain of bonds joined the silica to the hafnia in 8 of 11 cells. The shift of such a cell is that of two separate faces with the oxide between them, and not of a bonded gate stack.", "check_against_measurements": "This method missed its check: for six elements, differences between mean shifts were 0.32 V off, where 0.25 was allowed and predicting no change gives 0.44. That supports a large change's direction, and not its size. The other quantities are unchecked. No measured shift was compared for Nb. No measured shift was compared for Tc.", "limits": "There is no silicon channel, gate metal or fixed charge, and the layer was put at the interface by hand. The potentials have no explicit long-range electrostatics. PET-MAD's energies favour large dipoles more than r²SCAN's do, so it probably exaggerates differences between layers. The slab's free faces can set its gap. The melt's height is fixed by an assumed volume for each oxide, which the added thickness mostly repeats.", "note": "This is one small glass. Its step scatters from glass to glass by 0.6 to 1.2 V, depending on the layer, so only the mean of many is a prediction. A state's shares are as the DFT code divides it among the atoms, and another division would give other shares.", "zero_of_the_shifts": "The blank only adds HfO₂ to HfO₂, which should shift nothing, yet its vacuum step lies 0.26 ± 0.05 V from that of the stack with no layer, for an unknown cause. So the zero of these shifts is unsure by about that much, and those from the blank were mostly more negative than the measured ones.", "r2SCAN": {"vacuum_step_hafnia_less_silica_eV": -2.543, "slab_gap_eV": 1.21, "highest_filled_state_shares": {"O": 0.96, "Si": 0.04, "Hf": 0.0, "Nb": 0.0, "Tc": 0.0}, "lowest_empty_state_shares": {"O": 0.47, "Si": 0.0, "Hf": 0.01, "Nb": 0.01, "Tc": 0.51}, "threshold_shift_V": 1.253, "largest_force_left_eV_per_angstrom": 0.071, "dopants": {"Nb": {"effective_coordination_number": 5.82, "oxygen_bond_angstrom": 1.988, "share_of_its_oxygens_on_Si": 0.0, "share_of_its_oxygens_on_Hf": 0.77}, "Tc": {"effective_coordination_number": 3.86, "oxygen_bond_angstrom": 1.712, "share_of_its_oxygens_on_Si": 0.0, "share_of_its_oxygens_on_Hf": 0.25}}, "Si_O_Si_bridges": 48, "oxygens_on_one_Si": 0, "O_O_bonds": 0}, "structure_from_the_learned_potentials": {"cell_angstrom": [10.5, 10.5, 32.0], "elements": "O O O Si O Si Si Si Si O O O Si O O Si O O Si O Si O O Si O Si O Si O Si O O O O O Si O O Si O Si O O O O O O Si O O O O O O O Si O Si Si Si Si O Si O O O O O Si O O O O Hf O Hf Hf O O O O O O O O O Hf Hf O O O Hf O Hf O O O O Hf O Hf O O O Hf O Hf Hf O O O O Hf Hf Hf O Hf Hf O Hf O O O Hf Hf Hf O O O Hf O Hf O O O O O O O O Hf O O O O O O O Nb O O O O O O Tc Tc O O Tc Nb O O O O O Tc O O O O O O Tc Tc O O O", "tags": "1010011110010111110000110000100011111101010100100001000111101011010101002212212212222111212111222221221121112122122111121111221212211121211112221111111111111111111111111111111111", "positions_angstrom": [[2.938, 5.303, 10.234], [8.64, 5.703, 7.676], [2.191, 9.787, 9.303], [5.654, 4.928, 6.867], [6.681, 10.021, 8.976], [5.959, 0.937, 9.243], [0.621, 4.223, 11.979], [2.616, 6.304, 11.492], [1.645, 4.826, 9.356], [6.353, 4.644, 8.313], [8.553, 8.902, 7.558], [0.973, 2.72, 12.416], [1.719, 0.686, 8.657], [8.246, 0.93, 12.121], [7.803, 6.193, 11.983], [9.262, 10.277, 11.559], [4.608, 0.677, 10.105], [0.286, 0.214, 11.908], [2.967, 1.622, 6.088], [2.766, 3.223, 5.777], [8.082, 9.222, 9.056], [2.188, 3.916, 8.146], [7.9, 7.827, 9.876], [1.361, 1.395, 11.568], [8.873, 7.211, 5.529], [7.969, 4.474, 8.523], [9.904, 9.843, 5.517], [2.728, 4.519, 6.731], [9.63, 4.527, 12.461], [0.227, 0.651, 6.058], [0.451, 7.987, 6.899], [4.494, 1.259, 5.595], [7.267, 3.476, 12.207], [9.114, 10.143, 9.927], [8.356, 4.507, 10.065], [2.802, 8.323, 9.515], [1.361, 1.601, 9.942], [6.274, 8.197, 11.89], [8.563, 2.838, 6.135], [2.881, 1.168, 12.03], [8.208, 5.837, 6.106], [6.884, 1.92, 10.139], [2.876, 1.287, 7.682], [5.606, 1.382, 12.378], [8.455, 3.114, 7.749], [5.592, 3.574, 6.001], [1.61, 5.448, 12.447], [9.53, 8.482, 6.345], [0.432, 0.506, 7.674], [6.58, 5.996, 6.058], [1.726, 0.815, 5.396], [1.953, 7.613, 10.739], [4.114, 5.325, 6.992], [0.811, 6.047, 8.685], [7.326, 1.817, 5.72], [7.753, 7.726, 11.501], [4.202, 9.568, 12.261], [4.334, 0.583, 11.725], [4.709, 8.188, 11.617], [1.43, 6.865, 7.433], [7.016, 1.934, 11.765], [1.761, 5.754, 6.282], [8.232, 4.672, 11.676], [0.605, 4.155, 10.357], [8.563, 4.352, 5.45], [3.948, 6.87, 12.231], [5.712, 1.647, 7.834], [4.347, 8.249, 10.018], [5.797, 2.002, 6.263], [8.834, 8.79, 12.123], [2.737, 7.598, 8.063], [9.898, 2.016, 5.754], [8.115, 3.032, 24.79], [9.589, 10.031, 26.175], [1.712, 3.017, 21.1], [9.591, 3.031, 26.175], [1.752, 8.281, 25.072], [6.664, 6.53, 20.988], [0.385, 4.779, 26.543], [2.865, 6.531, 24.787], [9.183, 6.595, 20.886], [5.586, 6.533, 24.594], [8.444, 1.282, 26.604], [3.193, 4.781, 26.602], [8.113, 6.534, 24.791], [6.958, 3.061, 21.084], [2.618, 1.052, 21.108], [5.331, 6.543, 22.498], [0.384, 8.282, 26.546], [6.501, 6.9, 17.61], [5.585, 10.031, 24.594], [5.294, 10.072, 22.458], [6.522, 10.259, 20.854], [0.062, 6.483, 22.44], [0.338, 3.03, 24.587], [5.633, 1.281, 26.55], [2.867, 3.031, 24.787], [8.444, 8.283, 26.604], [4.339, 3.03, 26.177], [3.857, 9.802, 20.968], [7.002, 1.282, 25.079], [3.192, 1.282, 26.6], [6.695, 8.358, 22.845], [4.18, 4.792, 22.744], [7.004, 4.782, 25.077], [0.891, 6.464, 17.758], [7.928, 4.923, 21.139], [0.02, 10.005, 22.521], [0.336, 10.03, 24.588], [2.447, 9.47, 16.714], [0.336, 6.532, 24.588], [8.445, 4.784, 26.603], [8.013, 8.24, 21.201], [7.0, 8.283, 25.08], [1.754, 4.78, 25.072], [1.448, 1.22, 22.924], [4.315, 2.713, 18.694], [0.218, 2.991, 22.459], [6.727, 4.843, 22.908], [4.336, 10.031, 26.178], [1.473, 4.785, 22.927], [0.378, 1.215, 18.332], [3.66, 7.047, 16.984], [2.79, 4.818, 21.239], [1.753, 1.282, 25.071], [9.589, 6.532, 26.175], [1.498, 4.182, 16.386], [5.633, 4.781, 26.548], [1.521, 8.23, 22.921], [4.336, 6.53, 26.178], [5.588, 3.03, 24.593], [7.998, 1.259, 21.337], [9.446, 1.364, 22.755], [4.21, 1.386, 22.377], [3.191, 8.281, 26.6], [9.485, 8.215, 22.766], [0.384, 1.282, 26.543], [6.682, 1.253, 22.954], [7.338, 10.235, 16.866], [5.742, 1.386, 18.785], [5.402, 3.102, 22.409], [2.864, 10.032, 24.788], [8.113, 10.032, 24.791], [5.632, 8.281, 26.553], [1.394, 9.885, 21.038], [7.599, 8.713, 19.226], [9.471, 2.691, 20.558], [3.832, 3.197, 13.993], [6.64, 10.183, 18.638], [1.492, 6.534, 21.017], [4.242, 0.56, 14.787], [6.187, 2.472, 15.256], [8.9, 2.712, 17.247], [7.941, 4.856, 19.021], [9.081, 10.007, 21.106], [6.938, 5.282, 17.62], [8.388, 9.264, 15.69], [3.918, 6.646, 20.97], [2.759, 4.604, 18.918], [9.572, 2.179, 18.686], [2.756, 8.21, 21.383], [0.032, 4.001, 18.763], [2.565, 8.276, 19.227], [8.247, 1.003, 19.162], [4.956, 9.322, 18.088], [9.468, 4.65, 22.457], [4.52, 2.19, 15.157], [4.36, 3.514, 20.617], [9.283, 10.331, 14.746], [9.434, 8.271, 16.555], [7.414, 8.31, 14.706], [7.739, 4.986, 16.181], [3.75, 2.532, 16.747], [3.386, 8.53, 17.723], [1.305, 4.849, 17.905], [4.134, 8.271, 22.815], [5.497, 4.319, 17.773], [2.945, 1.46, 19.236]]}, "structure_after_r2SCAN": {"cell_angstrom": [10.5, 10.5, 32.0], "elements": "O O O Si O Si Si Si Si O O O Si O O Si O O Si O Si O O Si O Si O Si O Si O O O O O Si O O Si O Si O O O O O O Si O O O O O O O Si O Si Si Si Si O Si O O O O O Si O O O O Hf O Hf Hf O O O O O O O O O Hf Hf O O O Hf O Hf O O O O Hf O Hf O O O Hf O Hf Hf O O O O Hf Hf Hf O Hf Hf O Hf O O O Hf Hf Hf O O O Hf O Hf O O O O O O O O Hf O O O O O O O Nb O O O O O O Tc Tc O O Tc Nb O O O O O Tc O O O O O O Tc Tc O O O", "tags": "1010011110010111110000110000100011111101010100100001000111101011010101002212212212222111212111222221221121112122122111121111221212211121211112221111111111111111111111111111111111", "positions_angstrom": [[2.941, 5.316, 10.235], [8.64, 5.703, 7.676], [2.184, 9.789, 9.308], [5.654, 4.928, 6.867], [6.681, 10.021, 8.976], [5.957, 0.936, 9.239], [0.629, 4.223, 11.975], [2.612, 6.316, 11.489], [1.651, 4.83, 9.352], [6.353, 4.644, 8.313], [8.553, 8.902, 7.558], [0.982, 2.723, 12.424], [1.719, 0.686, 8.657], [8.235, 0.935, 12.122], [7.826, 6.203, 11.996], [9.254, 10.286, 11.555], [4.611, 0.671, 10.115], [0.278, 0.223, 11.916], [2.967, 1.622, 6.088], [2.766, 3.223, 5.777], [8.082, 9.222, 9.056], [2.188, 3.916, 8.146], [7.904, 7.83, 9.879], [1.365, 1.396, 11.571], [8.873, 7.211, 5.529], [7.969, 4.474, 8.523], [9.904, 9.843, 5.517], [2.728, 4.519, 6.731], [9.635, 4.52, 12.451], [0.227, 0.651, 6.058], [0.451, 7.987, 6.899], [4.494, 1.259, 5.595], [7.268, 3.484, 12.213], [9.114, 10.143, 9.93], [8.356, 4.509, 10.068], [2.796, 8.326, 9.51], [1.37, 1.6, 9.949], [6.272, 8.184, 11.893], [8.563, 2.838, 6.135], [2.883, 1.17, 12.051], [8.208, 5.837, 6.106], [6.873, 1.922, 10.142], [2.876, 1.287, 7.682], [5.599, 1.41, 12.399], [8.455, 3.114, 7.749], [5.592, 3.574, 6.001], [1.612, 5.452, 12.445], [9.53, 8.482, 6.345], [0.432, 0.506, 7.674], [6.58, 5.996, 6.058], [1.726, 0.815, 5.396], [1.944, 7.619, 10.736], [4.114, 5.325, 6.992], [0.811, 6.047, 8.685], [7.326, 1.817, 5.72], [7.755, 7.73, 11.497], [4.232, 9.588, 12.293], [4.342, 0.599, 11.729], [4.707, 8.203, 11.624], [1.43, 6.865, 7.433], [7.009, 1.945, 11.76], [1.761, 5.754, 6.282], [8.236, 4.677, 11.673], [0.619, 4.152, 10.358], [8.563, 4.352, 5.45], [3.934, 6.893, 12.238], [5.712, 1.647, 7.834], [4.336, 8.271, 10.032], [5.797, 2.002, 6.263], [8.818, 8.807, 12.14], [2.737, 7.598, 8.063], [9.898, 2.016, 5.754], [8.17, 3.452, 24.964], [9.644, 10.451, 26.348], [1.763, 3.44, 21.267], [9.645, 3.451, 26.348], [1.806, 8.701, 25.245], [6.74, 6.936, 21.156], [0.439, 5.199, 26.716], [2.919, 6.951, 24.961], [9.26, 6.999, 21.055], [5.64, 6.953, 24.767], [8.498, 1.702, 26.777], [3.247, 5.201, 26.775], [8.168, 6.954, 24.965], [7.018, 3.478, 21.243], [2.697, 1.474, 21.297], [5.403, 6.956, 22.664], [0.439, 8.702, 26.719], [6.516, 7.286, 17.829], [5.639, 10.451, 24.767], [5.371, 10.491, 22.626], [6.562, 10.725, 20.999], [0.132, 6.895, 22.608], [0.393, 3.45, 24.76], [5.688, 1.701, 26.724], [2.922, 3.451, 24.96], [8.499, 8.703, 26.777], [4.393, 3.45, 26.351], [3.928, 10.222, 21.157], [7.057, 1.702, 25.252], [3.246, 1.702, 26.774], [6.761, 8.784, 23.0], [4.251, 5.2, 22.904], [7.058, 5.202, 25.251], [0.891, 6.977, 18.142], [8.001, 5.332, 21.299], [0.076, 10.438, 22.688], [0.39, 10.45, 24.762], [2.457, 9.968, 16.965], [0.391, 6.952, 24.762], [8.5, 5.204, 26.776], [8.095, 8.642, 21.366], [7.055, 8.703, 25.254], [1.808, 5.2, 25.245], [1.51, 1.646, 23.102], [4.333, 3.092, 18.828], [0.298, 3.421, 22.645], [6.797, 5.257, 23.074], [4.39, 10.451, 26.352], [1.544, 5.208, 23.099], [0.405, 1.61, 18.533], [3.575, 7.499, 17.116], [2.866, 5.231, 21.402], [1.807, 1.702, 25.244], [9.644, 6.952, 26.348], [1.708, 4.995, 16.471], [5.688, 5.201, 26.721], [1.588, 8.646, 23.1], [4.391, 6.95, 26.351], [5.643, 3.45, 24.766], [8.043, 1.68, 21.485], [9.51, 1.817, 22.878], [4.279, 1.799, 22.58], [3.246, 8.701, 26.773], [9.559, 8.634, 22.924], [0.439, 1.702, 26.716], [6.762, 1.662, 23.12], [7.387, 10.568, 17.009], [5.772, 1.772, 18.88], [5.462, 3.516, 22.572], [2.918, 10.452, 24.961], [8.167, 10.452, 24.964], [5.687, 8.701, 26.726], [1.463, 10.311, 21.231], [7.651, 9.141, 19.407], [9.535, 3.164, 20.636], [3.804, 3.504, 14.095], [6.678, 10.575, 18.772], [1.564, 6.955, 21.197], [4.117, 0.905, 15.01], [6.108, 2.764, 15.443], [8.981, 3.075, 17.348], [8.006, 5.237, 19.175], [9.132, 10.431, 21.278], [6.97, 5.674, 17.795], [8.281, 9.468, 15.796], [3.994, 7.065, 21.15], [2.822, 5.074, 19.104], [9.594, 2.586, 18.824], [2.825, 8.63, 21.576], [0.153, 4.374, 18.739], [2.626, 8.702, 19.431], [8.286, 1.422, 19.293], [5.004, 9.672, 18.247], [9.538, 5.054, 22.617], [4.438, 2.535, 15.315], [4.4, 3.872, 20.788], [9.272, 10.411, 14.828], [9.225, 8.364, 16.645], [7.167, 8.64, 14.854], [7.748, 5.387, 16.35], [3.687, 2.982, 16.906], [3.396, 8.969, 17.905], [1.403, 5.39, 18.056], [4.196, 8.684, 23.001], [5.542, 4.699, 17.969], [2.991, 1.834, 19.414]]}, "run_times": ["melt and quench of 2 cells with the learned potential PET-MAD, 64 runs (178 atoms): 2,289 to 5,426 s each on 4 vCPUs (AMD EPYC, Intel Xeon).", "r²SCAN relaxation, 127 runs (178 atoms): 216 to 880 s each on 16 vCPUs (AMD EPYC, Intel Xeon).", "HSE06 single point, 4 runs (178 atoms): 954 to 1,669 s each on 16 vCPUs (AMD EPYC, Intel Xeon)."]}